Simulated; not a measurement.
{"formula": "In3AlP4", "space_group": "P-43m", "property": "electric field gradients and quadrupole couplings", "method": {"name": "r²SCAN", "program": "dft", "known_error": "In our tests on 74 crystals, 83 quadrupole couplings of various elements lay typically 10% from the measured ones, and within 25% four times in five, though small ones can be far off."}, "notes": ["The gradients are for atoms at rest. Vzz is the tensor's principal value of largest size. A coupling is the size of eQVzz/h, for the isotope's tabulated quadrupole moment Q (Stone, IAEA, INDC(NDS)-0833, 2021).", "Spin–orbit coupling is left out, which can move the gradients at and beside In. In our tests it moved some heavy elements' by next to nothing, and Bi's in Bi₂Se₃ by over half.", "The remaining notes are on the crystal's structure and ground state.", "The gap in r²SCAN is typically 20 to 30% too narrow, by our tests."], "structure": {"cell": {"a": 5.793}, "sites": [["In", "3c", 0, 0.5, 0.5], ["Al", "1a", 0, 0, 0], ["P", "4e", 0.2385, 0.2385, 0.2385]], "relaxed_in": "r²SCAN", "starting_structure": "a calculated one from the Alexandria database"}, "values": {"sites": {"In": {"Vzz_1e21_V_per_m2": 3.46, "asymmetry": 0.0, "Vzz_axis": "along ⟨100⟩", "isotope": "115In", "quadrupole_coupling_size_MHz": 64.6, "highest_NQR_line_MHz": 10.8}, "Al": {"Vzz_1e21_V_per_m2": 0.0}, "P": {"Vzz_1e21_V_per_m2": -0.93, "asymmetry": 0.0}}}, "ground_state": {"method": "r²SCAN", "program": "dft", "energy_above_hull_meV_per_atom": 9, "magnetic_order": "none"}, "notes_on_the_results": {"notes": ["By Löwdin's projections, In's p orbital along the axis of Vzz holds 0.53 electrons, and the two across it 0.57 each on average. These counts move charge from anions to cations, so they compare only between sites with like neighbours, and to about 0.03 electron. So small an imbalance says little about the gradient."]}, "run_times": {"this_property": ["r²SCAN single point with electric field gradients (8 atoms, 256 k-points): 7 s on 4 vCPUs (Intel Xeon).", "r²SCAN single point (8 atoms, 256 k-points): 7 s on 4 vCPUs (Intel Xeon).", "Together these used 56 vCPU-seconds."]}}